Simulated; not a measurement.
{"formula": "Cu2MgTiSe4", "space_group": "I-42m", "property": "Seebeck coefficient against doping and temperature", "of": {"carriers": "holes"}, "method": {"name": "Boltzmann equation at a constant relaxation time, on HSE06's bands with spin–orbit coupling, as our own script fitted them to its levels and r²SCAN's", "program": "The DFT code and BoltzTraP2 26.3.1", "known_error": "In our tests on 16 doped crystals with gaps under 1 eV in r²SCAN, it missed 66 measured coefficients by 20 μV/K in the median, and nine in ten by under 70."}, "notes": ["BoltzTraP2 interpolated the bands from 150 k-points that symmetry leaves distinct, and misses further points near the edges by about 2 meV.", "Each mass is that of one parabolic band with as many holes and the same conductivity or Seebeck coefficient.", "The values without an axis are for grains of all orientations side by side.", "While one sign of carrier conducts, the coefficient depends on how the relaxation time changes with energy, and not on its length. The second set of values has scattering in proportion to the density of states, which in doped crystals missed measurements by more, nearly always falling short, and sometimes had the wrong sign.", "Doping only moves the Fermi level in the static crystal's bands, which is crude at 10²¹ per cm³. Phonon drag and polarons are left out, and whether the crystal can be so doped or so heated isn't calculated.", "The remaining notes are on the crystal's structure and ground state.", "r²SCAN puts Cu's and Ag's filled d levels too high, so such a compound's gap is typically 0.6 to 1.1 eV too narrow, and can close."], "caution": "Some of these results are doubtful; see the notes after them.", "structure": {"cell": {"a": 5.737, "c": 11.089}, "sites": [["Cu", "4d", 0, 0.5, 0.25], ["Mg", "2a", 0, 0, 0], ["Ti", "2b", 0, 0, 0.5], ["Se", "8i", 0.2377, 0.2377, 0.3691]], "relaxed_in": "r²SCAN", "starting_structure": "a calculated one from the Alexandria database"}, "values": {"net_doping_per_cm3": [1e+18, 1e+19, 1e+20, 1e+21], "seebeck_coefficient_microvolt_per_K": {"300 K": [667, 469, 279, 122], "600 K": [767, 569, 372, 184], "900 K": [807, 609, 411, 215]}, "seebeck_coefficient_with_scattering_by_density_of_states_microvolt_per_K": {"300 K": [561, 365, 189, 78], "600 K": [701, 503, 310, 148], "900 K": [765, 567, 371, 187]}, "seebeck_coefficient_by_axis_microvolt_per_K": {"a": {"300 K": [662, 465, 274, 116], "600 K": [760, 562, 365, 177], "900 K": [801, 603, 405, 209]}, "c": {"300 K": [693, 496, 307, 148], "600 K": [800, 602, 404, 211], "900 K": [832, 634, 435, 236]}}, "conductivity_over_relaxation_time_1e18_per_ohm_m_s": {"300 K": [0.017, 0.17, 1.6, 15], "600 K": [0.015, 0.15, 1.5, 14], "900 K": [0.014, 0.14, 1.4, 13]}, "conductivity_over_relaxation_time_by_axis_1e18_per_ohm_m_s": {"a": {"300 K": [0.022, 0.21, 2.1, 19], "600 K": [0.018, 0.18, 1.8, 17], "900 K": [0.016, 0.16, 1.6, 15]}, "c": {"300 K": [0.0073, 0.073, 0.73, 8.1], "600 K": [0.0084, 0.084, 0.85, 9.0], "900 K": [0.0089, 0.089, 0.89, 9.1]}}, "undoped_seebeck_coefficient_microvolt_per_K": {"900 K": -24}, "undoped_seebeck_coefficient_with_scattering_by_density_of_states_microvolt_per_K": {"900 K": -560}, "undoped_seebeck_coefficient_by_axis_microvolt_per_K": {"a": {"900 K": 112}, "c": {"900 K": -333}}, "undoped_conductivity_over_relaxation_time_1e18_per_ohm_m_s": {"900 K": 0.00028}, "undoped_conductivity_over_relaxation_time_by_axis_1e18_per_ohm_m_s": {"a": {"900 K": 0.00029}, "c": {"900 K": 0.00026}}, "undoped_carriers_of_each_sign_per_cm3": {"900 K": 9700000000000000.0}, "fermi_level_below_the_valence_band_top_eV": {"300 K": [-0.13, -0.07, 0.0, 0.09], "600 K": [-0.32, -0.2, -0.08, 0.06], "900 K": [-0.54, -0.36, -0.18, 0.02]}, "conductivity_mass_in_electron_masses": {"300 K": [1.7, 1.7, 1.7, 1.9], "600 K": [1.9, 1.9, 1.9, 2.0], "900 K": [2.0, 2.0, 2.0, 2.1]}, "seebeck_mass_in_electron_masses": {"300 K": [3.8, 3.9, 4.0, 4.6], "600 K": [4.2, 4.2, 4.2, 4.2], "900 K": [3.8, 3.8, 3.8, 3.7]}, "highest_power_factor_over_relaxation_time_1e10_W_per_m_K2_s": {"300 K": 22, "600 K": 48, "900 K": 62}, "doping_at_that_power_factor_per_cm3": {"300 K": 1e+21, "600 K": 1e+21, "900 K": 1e+21}, "seebeck_coefficient_at_that_power_factor_microvolt_per_K": {"300 K": 122, "600 K": 184, "900 K": 215}, "gap_of_these_bands_eV": 1.71}, "ground_state": {"method": "r²SCAN", "program": "dft", "energy_above_hull_meV_per_atom": 73, "magnetic_order": "none"}, "notes_on_the_results": {"notes": ["The bands are r²SCAN's, corrected by a fit to HSE06's own levels at 48 k-points. Near the edges the fit misses a point that is left out of it by about 10 meV, on average.", "The bands have a gap of 1.71 eV, against a gap of 0.86 eV in r²SCAN with spin–orbit coupling.", "Within 0.3 eV of their top, the valence bands have maxima at a point near k = (0.47, 0.46, 0.01) (2 valleys, in one spin–orbit branch), at the zone-boundary point k = (0, 0, 1) (one valley, 0.01 eV lower), at the zone-boundary point k = (0.5, 0.5, 0) (2 valleys, 0.08 eV lower) and at the zone-boundary point k = (0, 0, 1) (one valley, 0.08 eV lower). Here k is in the reciprocal axes of the conventional cell. Valleys with a barrier of under 15 meV between them count as one. Where the coupling parts the spins, a valley that is named for a point may lie beside it.", "The undoped values hang on the gap, and the coefficient above all on the assumption that electrons and holes have the same relaxation time. At 900 K they hold only for a perfect crystal, since a real one's defects can outnumber so few carriers. At 900 K the coefficient can be tens of μV/K off, since the sums count no state over 18 kT from the Fermi level. At 300 and 600 K the gap is too wide for the sums to give them.", "The highest power factor is sought among the dopings of 10¹⁷ to 10²¹ per cm³ that give the coefficient the carriers' own sign, and leave the Fermi level within 0.5 eV of the gap. At 300, 600 and 900 K it is still rising at one of those limits."]}, "run_times": {"this_property": ["r²SCAN+SOC single point with band energies, 5 runs (8 atoms, 5×5×5 k-mesh): from 13 s (bands at 27 k-points) to 49 s (bands at 97 k-points) on 16 vCPUs (Intel Xeon), summing to 2.1 min.", "r²SCAN+SOC single point with band energies (8 atoms, 5×5×5 k-mesh, bands at 6 k-points): 37 s on 4 vCPUs (Intel Xeon).", "Gaussian-process model of a hybrid's correction to the bands, 4 runs: 1 to 3 s each on 4 vCPUs (AMD EPYC), summing to 7 s.", "HSE06+SOC single point with band energies, 3 runs (8 atoms, 3×3×3 k-mesh, light settings): from 2.1 min (bands at 12 k-points) to 4.7 min (bands at 18 k-points) on 16 vCPUs (Intel Xeon), summing to 9.6 min.", "BoltzTraP2, band interpolation and Boltzmann transport (8 atoms, 20 bands, 150 irreducible k-points): 6 s on 4 vCPUs (AMD EPYC).", "BoltzTraP2, band interpolation and search for valleys (8 atoms, 20 bands, 150 irreducible k-points): 2 s on 4 vCPUs (AMD EPYC).", "Together these used 3.2 vCPU-hours."]}}